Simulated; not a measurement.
{"property": "capture of carriers at a defect's level", "host": "monoclinic HfO₂", "formula": "HfO2", "space_group": "P2_1/c", "defect": "In on a site of Hf next to Zr on a site of Hf", "symbol": "In_Hf–Zr_Hf", "level": "(0/-1)", "series": ["Capture at the levels of In_Hf–Zr_Hf in monoclinic HfO₂", "Capture at the (0/-1) level of In_Hf in monoclinic HfO₂, alone and with a neighbouring defect", "Capture at the (0/-1) level of Zr_Hf in monoclinic HfO₂, alone and with a neighbouring defect"], "method": "Every value is calculated by DFT, and not measured, in our plane-wave PAW DFT code. Each is under its method's name: the screened hybrid HSE06; DD-r²SCAN, which is r²SCAN with a share of 1/ε∞ = 0.22 of unscreened exact exchange; the middle-range hybrid HISS; or plain r²SCAN, whose gap is too narrow. The cell has 144 sites, on r²SCAN's lattice, with one mean-value k-point and smooth cutoffs centred on 510 eV (HSE06 and HISS) and 540 eV (DD-r²SCAN and r²SCAN). Each charge's start came from a search of many sites, shapes and spins in r²SCAN and HSE06, on an earlier build. HSE06 relaxed those starts. To find two states that a downhill path joins, one charge's structure is then given the other charge and relaxed. Each method relaxed both states at those spins, and followed each along the line through the minima, with closed shells kept unpolarised. Lower electronic states were searched for at both minima's structures, and not at the other points. The points take a looser SCF tolerance than the default, which moved a test's energy by under 0.2 meV. Where the carrier leaves its orbital on the defect, the difference of the two curves is extended as a straight line. Levels have Kumagai and Oba's correction (Phys. Rev. B 89, 195205), and count from that method's own band edges. The ions beyond the cell are added, as a second vibration that a point charge displaces, to the relaxation energies, Huang–Rhys factors, light, barriers and cross-sections. Cross-sections follow Alkauskas, Yan and Van de Walle (Phys. Rev. B 90, 075202), on each method's anharmonic curves. All take HSE06's electron–phonon coupling with the bands within 26 meV of the edge, uncorrected for the cell's charge, and a point charge's Sommerfeld factor at HSE06's harmonic mean mass. That analysis is by our own code. There is no spin–orbit coupling, dispersion term, vibrational entropy or narrowing of the gap by vibrations.", "lab_check": {"result": "This kind missed most of the marks that were set before it was compared with measurements. Only its levels passed. The figures are HSE06's, mostly for Si, Ge and GaN, and no gate oxide or silicon nitride was checked.", "levels": "Passed in HSE06 and DD-r²SCAN, and missed in the other two. 55 of 57 were found, and missed by 0.13 eV on average (10% of the gap), and by up to 0.67. DD-r²SCAN's missed by 0.13, HISS's by 0.18 and r²SCAN's by 0.28. Differences within a host missed by 0.14 eV, which is 90% of their mean size, though those over 0.2 eV had the right sign in 93% of pairs. The only three in oxides (Ga₂O₃ and ZnO) were all about 0.4 eV too shallow (34 to 71% of their depth). HSE06's gaps of GaN and AlN are 8% too narrow, and the other hybrids' 5 to 16% too wide. Oxides' gaps may be further off.", "relaxation_energies": "Missed. 20 were too large by 0.17 eV on average (53% of the measured mean), as an offset and not a factor, and the other hybrids' were larger still. In GaN about 0.07 eV of that comes from how the measured ones are defined. Changes within a host were good to 28%, and those over 0.1 eV had the right sign in 96% of pairs. Ten phonon energies were 37% too low, largely as they leave out the ions beyond the cell.", "light": "Missed. All 16 energies were too low, by 0.45 eV on average (17%; DD-r²SCAN's missed by 12% and HISS's by 11%) and by up to 1.3 in ZnO, though changes over 0.2 eV within a host all had the right sign. Ten widths in GaN were within 11% on average, but their order was unreliable.", "cross_sections": "Missed badly. 30 of 44 got a value. The 16 that release under three times their relaxation energy were off by a median factor of 10, and by up to 10⁵. The other 14 were off by a median factor of about 6,000, and by up to 10¹⁰ or more, nearly all too low, as were all 7 at attractive centres.", "barriers": "Missed. The cross-sections' own had a value for only 11, which missed by 0.02 eV on average, or as much as their size. Of the 16 classical barriers on the curves, 8 were under 0.1 eV, and the rest were 0.12 to 2.3 eV. So a high barrier or a small cross-section here doesn't show that the real capture is slow."}, "known_error": "A random sample, of 69 levels of 25 defects, was repeated in HSE06 in a cell about twice as large, at one k-point. In gaps over 2 eV the levels moved by 0.3% of the gap on average, the relaxation energies by 1.5% of their mean and the barriers by 5% of theirs. In narrower gaps those were 1.3%, 7% and 27%, the last mostly in a few cases. Cross-sections typically moved under twofold, but at worst by over 10⁵ (in Ge). By the later, fuller set of those repeats, about one in nine distances between the minima, and one in seven Huang–Rhys factors, moved by 10% or more. Searching 26 crossings in all coordinates changed their barriers by about 20% of their mean, and lowered 5 by over 0.1 eV. In a small cell, VASP's HSE06 repeated 172 sums of the two relaxation energies to 0.3% of their mean in the wider gaps, and to 0.5% in the narrower. In one more it ended in another electronic state, and was 55% higher. A barrier that rests on an extended curve is rough. Searching 61 defects again, with three times the random moves, found a lower state at 7 of their 183 stable charges (4%).", "definitions": "Q is the mass-weighted distance along the straight line from the higher charge's minimum (x = 0) to the lower's (x = 1). A charge's relaxation energy is its energy at the other's structure above its own minimum. Its phonon energy is from the cell's curvature along Q about that minimum, and its Huang–Rhys factor counts the phonons in its relaxation. A barrier on the curves is the least classical energy at which the two states meet, with the carrier at its band's edge. Tunnelling or a crossing off the line can make a real activation energy far lower, and a repulsive centre's field adds to it. Marcus's is (released − λ)²/4λ, for the mean relaxation energy λ, where the two are within twofold. A capture is inverted if it releases more than the final charge's relaxation energy. Light's energies are vertical ones, between the level and that band's edge. They're given where they lie in the gap and both charges keep the carrier on the defect, and don't show that it glows. A width is at half height, for a Gaussian. It takes one vibration along the line for all those in the cell, and so is narrower than they would give wherever soft and stiff ones both take part. A cross-section is for direct capture by many phonons alone, into one final structure, and is the coefficient over √(3kT/m), with the density-of-states mass. It leaves out capture through excited or hydrogen-like states, other vibrations, Auger capture and light, so a real one can be far larger. The carrier is taken to be in its band, though many oxides trap holes by themselves. A host's atom between the sites, with an empty site beside it, has sometimes just swung aside by about 1 Å, with its bonds whole. A small v is a vacancy.", "notes_with_values_in_HSE06_unless_they_name_another_method": ["In this host HSE06 traps a hole with no defect, about 0.11 eV from its band's edge. So a defect binds one only by as much as its level is deeper than that."], "band_gap_eV": {"HSE06": 5.72, "DD-r²SCAN": 6.58, "HISS": 6.58, "r²SCAN": 4.59}, "level_above_valence_band_eV": {"HSE06": 0.58, "DD-r²SCAN": 1.02, "HISS": 1.05}, "distance_between_the_minima_u½Å": {"HSE06": 3.14, "DD-r²SCAN": 3.29, "HISS": 3.45}, "longest_move_of_an_atom_Å": {"HSE06": 0.23, "DD-r²SCAN": 0.2, "HISS": 0.18}, "part_of_each_relaxation_energy_from_ions_beyond_the_cell_eV": 0.28, "states": [{"charge": 0, "net_spin_μB": 1, "structure_in_HSE06": "One In lies on a 7-fold site of Hf, with 7 O at 2.08 to 2.49 Å. One Zr lies on a 7-fold site of Hf, with 7 O at 2.02 to 2.27 Å. Those two atoms are 3.94 Å apart.", "relaxation_is_a_rough_one_from_an_extended_curve_in": "HSE06, DD-r²SCAN and HISS", "relaxation_energy_eV": {"HSE06": 1.13, "DD-r²SCAN": 1.09, "HISS": 1.31}, "phonon_energy_meV": {"HSE06": 28, "DD-r²SCAN": 28, "HISS": 28}, "Huang_Rhys_factor": {"HSE06": 34.0, "DD-r²SCAN": 32.0, "HISS": 40.0}}, {"charge": -1, "net_spin_μB": 0, "structure_in_HSE06": "One In lies on a 7-fold site of Hf, with 7 O at 2.10 to 2.39 Å. One Zr lies on a 7-fold site of Hf, with 7 O at 2.00 to 2.28 Å. Those two atoms are 3.90 Å apart.", "relaxation_energy_eV": {"HSE06": 1.5, "DD-r²SCAN": 1.5, "HISS": 1.58}, "phonon_energy_meV": {"HSE06": 32, "DD-r²SCAN": 31, "HISS": 31}, "Huang_Rhys_factor": {"HSE06": 42.0, "DD-r²SCAN": 43.0, "HISS": 45.0}}], "electron_capture": {"reaction": "In_Hf–Zr_Hf(0) + e⁻ → In_Hf–Zr_Hf(-1)", "centre": "neutral", "energy_released_eV": {"HSE06": 5.14, "DD-r²SCAN": 5.56, "HISS": 5.53}, "Marcus's_barrier_eV": {"HSE06": "over 2.5", "DD-r²SCAN": "over 2.5", "HISS": "over 2.5"}, "emitted_light_eV": {"HSE06": 3.64, "DD-r²SCAN": 4.06, "HISS": 3.94}, "its_width_at_0_K_eV": {"HSE06": 0.63, "DD-r²SCAN": 0.6, "HISS": 0.6}, "doubts_on_the_cross_section": "In HSE06 the capture releases over three times its relaxation energy, where one vibration gives far too little, and other routes usually take over. The coupling along the line is very weak, as it is where symmetry forbids it, so other vibrations, or a band just past the edge, may carry the capture.", "direct_multiphonon_cross_section_at_300_K_cm²": {"HSE06": "under 1e-24", "DD-r²SCAN": "under 1e-24", "HISS": "under 1e-24"}, "in_HSE06": {"coupling_eV_per_u½Å": 0.0002, "coupling_taken_at": "In_Hf–Zr_Hf(0)", "Sommerfeld_factor_at_300_K": 1.0}}, "hole_capture": {"reaction": "In_Hf–Zr_Hf(-1) + h⁺ → In_Hf–Zr_Hf(0)", "centre": "attractive", "energy_released_eV": {"HSE06": 0.58, "DD-r²SCAN": 1.02, "HISS": 1.05}, "barrier_rests_on_an_extended_curve_in": "HSE06, DD-r²SCAN and HISS", "barrier_on_the_curves_eV": {"HSE06": 0.07, "DD-r²SCAN": 0.0, "HISS": 0.02}, "Marcus's_barrier_eV": {"HSE06": 0.1, "DD-r²SCAN": 0.01, "HISS": 0.03}, "absorbed_light_that_frees_the_carrier_eV": {"HSE06": 2.08, "DD-r²SCAN": 2.52, "HISS": 2.63}, "doubts_on_the_cross_section": "A value over 1.4e-14 cm² passes what s-wave scattering allows at 300 K, so it only shows that the capture is very fast.", "direct_multiphonon_cross_section_at_300_K_cm²": {"HSE06": 8.9e-14, "DD-r²SCAN": 1.5e-12, "HISS": 8.5e-13}, "its_range_among_the_hybrids_in_decades": 1.2, "in_HSE06": {"coupling_eV_per_u½Å": 0.05, "coupling_taken_at": "In_Hf–Zr_Hf(0)", "Sommerfeld_factor_at_300_K": 15.0, "coefficient_at_300_K_cm³_per_s": 5.9e-07, "cross_section_cm²": {"150 K": 8e-14, "450 K": 9.3e-14}, "its_activation_energy_near_300_K_eV": 0.01}}, "agreement_between_methods": {"the_level_lies": {"in the gap's lower half": "HSE06, DD-r²SCAN and HISS"}, "the_lower_barrier_on_the_curves_is": {"the hole's": "HSE06, DD-r²SCAN and HISS"}, "the_electron's_capture_is": {"inverted": "HSE06, DD-r²SCAN and HISS"}, "the_hole's_capture_is": {"not inverted": "HSE06, DD-r²SCAN and HISS"}, "range_of_λ_among_the_hybrids_as_percent_of_its_mean": 11}, "atoms_in_HSE06": {"orbital_that_takes_the_carrier": "By Löwdin's projections at x = 0.5 and one k-point, which can make like atoms differ, it has 47% on O13 (mostly p) and 24% on O16 (mostly p), and 9% on the half of the atoms that is furthest from the defect.", "bonds_and_near_distances_that_change_most_Å_from_0_to_-1": ["O13–O16 2.33 → 2.74", "O13–In1 2.487 → 2.213", "O18–Hf2 2.150 → 2.263", "Hf1–O13 2.112 → 2.028", "Hf1–O17 2.168 → 2.244", "Hf2–O13 2.071 → 2.007", "Hf1–O15 2.128 → 2.192"], "columns": "atom | place at x = 0, in Å from the defect's middle | move to x = 1, in Å | moments at x = 0 and 1, in μB | Bader charges likewise", "nearest_atoms": ["In1 | -1.44 -1.33 0.19 | 0.03 0.04 0.06 | 0.01 0.00 | 2.04 2.05", "Zr1 | 1.44 1.33 -0.19 | 0.00 0.00 -0.01 | 0.00 0.00 | 2.72 2.72", "O1 | -0.28 0.31 -0.45 | 0.02 0.00 -0.07 | 0.01 0.00 | -1.32 -1.33", "O2 | 0.29 2.88 0.51 | 0.01 0.00 0.00 | 0.00 0.00 | -1.35 -1.36", "O3 | 0.35 -2.32 0.61 | 0.03 -0.04 -0.07 | 0.03 0.00 | -1.33 -1.34", "O4 | -2.12 -2.76 -1.23 | 0.01 0.02 0.01 | 0.00 0.00 | -1.38 -1.38", "O5 | 0.72 1.99 -2.10 | 0.01 0.01 -0.02 | 0.00 0.00 | -1.35 -1.36", "O6 | 2.13 -0.14 1.23 | 0.01 0.01 -0.01 | 0.00 0.00 | -1.41 -1.41", "O7 | 3.04 2.46 -1.19 | 0.00 0.00 0.00 | 0.00 0.00 | -1.41 -1.41", "O8 | -2.94 -0.11 1.25 | -0.10 -0.01 -0.01 | 0.02 0.00 | -1.38 -1.40", "O9 | -2.54 -2.84 1.45 | -0.01 -0.01 0.01 | 0.00 0.00 | -1.38 -1.39", "O10 | 2.56 -0.21 -1.40 | 0.00 -0.01 -0.01 | 0.00 0.00 | -1.41 -1.41", "O11 | 2.60 2.39 1.44 | 0.00 0.01 0.00 | 0.00 0.00 | -1.41 -1.41", "O12 | -2.62 -0.17 -1.46 | 0.00 0.01 -0.01 | 0.00 0.00 | -1.39 -1.40", "O13 | -0.66 -0.59 2.43 | 0.00 0.01 -0.23 | 0.59 0.00 | -0.97 -1.35", "Hf1 | 1.12 -1.73 2.45 | -0.09 0.04 -0.04 | 0.01 0.00 | 2.77 2.77", "Hf2 | -1.93 0.99 2.84 | 0.08 -0.09 0.00 | 0.00 0.00 | 2.77 2.76", "O14 | -0.13 -3.20 3.14 | -0.02 0.00 -0.01 | 0.00 0.00 | -1.36 -1.36", "O15 | 2.65 -2.81 1.45 | 0.00 0.01 0.00 | 0.00 0.00 | -1.40 -1.41", "O16 | -1.04 0.15 4.61 | -0.09 0.13 0.15 | 0.28 0.00 | -1.20 -1.36", "O17 | 2.19 -2.73 4.05 | -0.02 0.01 0.00 | 0.00 0.00 | -1.41 -1.41", "O18 | -2.94 2.45 4.05 | -0.01 0.02 0.00 | 0.00 0.00 | -1.41 -1.41"]}, "curves_in_HSE06": {"columns": "x | Q in u½Å | the cell's energy in eV above its own minimum, of In_Hf–Zr_Hf(0) | of In_Hf–Zr_Hf(-1). Brackets mark a point that the curve leaves out, as one charge's electrons are changing their state there or before it, and a dash one that wasn't obtained.", "points": ["-1.45 | -4.55 | 2.640 | (8.043)", "-1.11 | -3.49 | 1.433 | 5.869", "-0.77 | -2.41 | 0.628 | 3.981", "-0.41 | -1.30 | 0.169 | 2.481", "0.00 | 0.00 | 0.000 | 1.214", "0.25 | 0.79 | 0.053 | 0.677", "0.50 | 1.57 | 0.196 | 0.299", "0.75 | 2.36 | (0.371) | 0.075", "1.00 | 3.14 | (0.437) | 0.000", "1.34 | 4.22 | (0.586) | 0.142", "1.70 | 5.35 | (1.033) | 0.609", "2.05 | 6.45 | (1.816) | 1.419", "2.40 | 7.56 | (2.998) | 2.631"]}, "host_crystal": {"primitive_cell_Å": ["5.1136 0.0000 -0.0068", "0.0000 5.1816 0.0000", "-0.8647 0.0000 5.2237"], "supercell_matrix": [[-1, 2, -1], [1, 2, 1], [2, -1, -1]], "nearest_image_Å": 12.4, "means_over_directions_in_r²SCAN": {"optical_permittivity": 4.55, "static_permittivity": 17.6, "mean_longitudinal_optical_phonon_meV": 83}, "masses_of_one_band_and_valley_in_HSE06": {"electron": {"density_of_states": 1.6, "harmonic_mean": 1.3}, "hole": {"density_of_states": 3.1, "harmonic_mean": 2.7}}}, "notes_on_the_results": {"notes_with_values_in_HSE06_unless_they_name_another_method": ["In r²SCAN a carrier spread over the cell on relaxing, so there are no values."]}, "run_times": ["HSE06 relaxation and search for lower electronic states in our DFT code, 3 runs (144 atoms): 27 to 54 s each on one H100.", "HSE06 in our DFT code: both charges' relaxations, the points of both curves, and the searches for lower electronic states (144 atoms): 264 s on one H100.", "HSE06 relaxation of the perfect supercell, and band edges in the primitive cell, in our DFT code (144 atoms): 19 s on one H200.", "HSE06 electron–phonon couplings with the band edges in our DFT code (144 atoms): 125 s on one H100.", "DD-r²SCAN in our DFT code: both charges' relaxations, the points of both curves, and the searches for lower electronic states (144 atoms): 350 s on one H100.", "DD-r²SCAN relaxation of the perfect supercell, and band edges in the primitive cell, in our DFT code (144 atoms): 17 s on one H200.", "HISS in our DFT code: both charges' relaxations, the points of both curves, and the searches for lower electronic states (144 atoms): 408 s on one H100.", "HISS relaxation of the perfect supercell, and band edges in the primitive cell, in our DFT code (144 atoms): 49 s on one H200.", "r²SCAN in our DFT code: both charges' relaxations, the points of both curves, and the searches for lower electronic states (144 atoms): 1,173 s on 32 vCPUs (AMD EPYC 9755).", "r²SCAN relaxation of the perfect supercell, and band edges in the primitive cell, in our DFT code (144 atoms): 20 s on 32 vCPUs (AMD EPYC)."]}